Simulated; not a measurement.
{"formula": "K3NiPd2O6", "space_group": "C2/m", "property": "electric field gradients and quadrupole couplings", "method": {"name": "r²SCAN+U (U = 2.4 eV on Ni)", "program": "our DFT code", "known_error": "In our tests on 74 crystals, none a known magnet or with a U, 83 quadrupole couplings lay typically 10% from the measured ones, but small ones can be far off, and in four salts with nearly degenerate d orbitals Fe's Mössbauer splittings were mostly 1.6 to 3 times too large."}, "notes": ["The gradients are for atoms at rest. Vzz is the tensor's principal value of largest size. A coupling is the size of eQVzz/h, for the isotope's tabulated quadrupole moment Q (Stone, IAEA, INDC(NDS)-0833, 2021). A site's number counts its element's sites in the structure's order.", "The gradient at Ni is less sure than the known error says. In our repeats of gradients over 0.3 × 10²¹ V/m² that passed our other checks, our DFT code's and VASP's sizes differed by over a quarter at 17 of 48 sites of Ni and 12 of 44 of Ir, against 4% of all others.", "The gradients are those of the magnetic state, whose order, uneven filling of the orbitals or slight distortion can give a site a gradient or an asymmetry that the structure's symmetry forbids. Where it makes a site's atoms differ, the largest is given. An NQR line leaves out the hyperfine field of that order, which would split it.", "The remaining notes are on the crystal's structure and ground state.", "In our tests on oxides of divalent Mn or Ni, the gap in r²SCAN with a U was mostly too narrow, by up to 1.8 eV.", "r²SCAN+U can choose the wrong magnetic order, or give one to a crystal that really has none."], "caution": "The crystal's structure or ground state is in some doubt; see the notes after the results.", "values": {"sites": {"K1": {"Vzz_1e21_V_per_m2": -6.14, "asymmetry": 0.06, "Vzz_axis": "at 37° to its shortest bond (to O)", "isotope": "39K", "quadrupole_coupling_size_MHz": 8.95, "highest_NQR_line_MHz": 4.48}, "K2": {"Vzz_1e21_V_per_m2": -5.5, "asymmetry": 0.14, "Vzz_axis": "at 44° to its shortest bond (to O)", "isotope": "39K", "quadrupole_coupling_size_MHz": 8.02, "highest_NQR_line_MHz": 4.02}, "Ni": {"Vzz_1e21_V_per_m2": -2.34, "asymmetry": 0.06, "isotope": "61Ni", "quadrupole_coupling_size_MHz": 9.16, "highest_NQR_line_MHz": 4.58}, "Pd": {"Vzz_1e21_V_per_m2": null}, "O1": {"Vzz_1e21_V_per_m2": 9.92, "asymmetry": 0.79, "isotope": "17O", "quadrupole_coupling_size_MHz": 6.14, "highest_NQR_line_MHz": 1.68}, "O2": {"Vzz_1e21_V_per_m2": -8.87, "asymmetry": 0.63, "isotope": "17O", "quadrupole_coupling_size_MHz": 5.49, "highest_NQR_line_MHz": 1.55}}}, "structure": {"cell": {"a": 5.437, "b": 9.739, "c": 6.077, "beta": 107.27}, "sites": [["K", "2a", 0, 0, 0], ["K", "4g", 0, 0.3358, 0], ["Ni", "2d", 0, 0.5, 0.5], ["Pd", "4h", 0, 0.1675, 0.5], ["O", "4i", 0.2187, 0, 0.6707], ["O", "8j", 0.2328, 0.3325, 0.6749]], "relaxed_in": "r²SCAN+U (U = 2.4 eV on Ni)", "starting_structure": "a calculated one from the Alexandria database"}, "ground_state": {"method": "r²SCAN+U", "program": "our DFT code", "energy_above_hull_meV_per_atom": 57, "magnetic_order": "ferromagnetic", "kind_of_order_is_decided_in_this_method": false}, "notes_on_the_results": {"notes": ["In 10²¹ V/m², Vzz comes out as +5.32 (asymmetry 0.55) at Pd. That isn't given as a value, since it's what is left of large parts that cancel, on which our codes have disagreed.", "The remaining notes are on the crystal's structure and ground state.", "The magnetic order is undecided, since the lowest states are too close to rank with confidence.", "The electrons with a U may settle in several states, and this is the lowest that a search found in this cell."]}, "run_times": {"this_property": ["Our DFT code, r²SCAN+U single point with electric field gradients (12 atoms, 648 k-points, spin-polarised): 42 s on 16 vCPUs (Intel Xeon)."]}}